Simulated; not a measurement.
{"formula": "Mn7F16", "space_group": "R-3", "property": "electric field gradients and quadrupole couplings", "method": {"name": "r²SCAN+U (U = 1.7 eV on Mn)", "program": "dft", "known_error": "In our tests on 74 crystals, none a known magnet or with a U, 83 quadrupole couplings lay typically 10% from the measured ones, but small ones can be far off, and in four salts with nearly degenerate d orbitals Fe's Mössbauer splittings were mostly 1.6 to 3 times too large."}, "notes": ["The gradients are for atoms at rest. Vzz is the tensor's principal value of largest size. A coupling is the size of eQVzz/h, for the isotope's tabulated quadrupole moment Q (Stone, IAEA, INDC(NDS)-0833, 2021). A site's number counts its element's sites in the structure's order.", "The gradients are those of the magnetic state, whose order, uneven filling of the orbitals or slight distortion can give a site a gradient or an asymmetry that the structure's symmetry forbids. Where it makes a site's atoms differ, the largest is given. An NQR line leaves out the hyperfine field of that order, which would split it.", "The remaining notes are on the crystal's structure and ground state.", "In our tests on five chlorides and bromides, the gap in r²SCAN with a U was up to 1.5 eV too narrow. We have tested no fluoride, whose gap may be several eV too narrow.", "r²SCAN+U can choose the wrong magnetic order, or give one to a crystal that really has none."], "values": {"sites": {"Mn1": {"Vzz_1e21_V_per_m2": -0.86, "asymmetry": 0.04, "Vzz_axis": "along c", "isotope": "55Mn", "quadrupole_coupling_size_MHz": 6.82, "highest_NQR_line_MHz": 2.05}, "Mn2": {"Vzz_1e21_V_per_m2": -2.89, "asymmetry": 0.79, "Vzz_axis": "at right angles to c", "isotope": "55Mn", "quadrupole_coupling_size_MHz": 23.0, "highest_NQR_line_MHz": 6.3}, "F1": {"Vzz_1e21_V_per_m2": -5.68, "asymmetry": 0.01}, "F2": {"Vzz_1e21_V_per_m2": -4.63, "asymmetry": 0.01}, "F3": {"Vzz_1e21_V_per_m2": -2.63, "asymmetry": 0.47}, "F4": {"Vzz_1e21_V_per_m2": 15.4, "asymmetry": 0.09}}}, "structure": {"cell": {"a": 6.472, "c": 25.952}, "sites": [["Mn", "3a", 0, 0, 0], ["Mn", "18f", 0.0033, 0.3665, 0.887], ["F", "6c", 0, 0, 0.2366], ["F", "6c", 0, 0, 0.4289], ["F", "18f", 0.0173, 0.2798, 0.1379], ["F", "18f", 0.009, 0.2365, 0.9582]], "relaxed_in": "r²SCAN+U (U = 1.7 eV on Mn)", "starting_structure": "a calculated one from the Materials Project"}, "ground_state": {"method": "r²SCAN+U", "program": "dft", "energy_above_hull_meV_per_atom": 30, "magnetic_order": "antiferromagnetic"}, "notes_on_the_results": {"notes": ["By Löwdin's projections, Mn1's d orbitals hold 4.77 electrons, and dxy + dx²−y² − (dxz + dyz)/2 − dz² is −0.01, with z along the axis of Vzz; Mn2's d orbitals hold 5.15 electrons, and dxy + dx²−y² − (dxz + dyz)/2 − dz² is −0.02, with z along the axis of Vzz. These counts move charge from anions to cations, so they compare only between sites with like neighbours, and to about 0.03 electron. A positive imbalance makes Vzz more positive, but uneven p orbitals, which aren't counted, often outweigh it."]}, "run_times": {"this_property": ["r²SCAN+U single point with electric field gradients (46 atoms, 60 k-points, spin-polarised): 92 s on 16 vCPUs (AMD EPYC).", "r²SCAN+U single point (46 atoms, 60 k-points, spin-polarised): 1.9 min on 16 vCPUs (AMD EPYC).", "Together these used 54 vCPU-minutes."]}}